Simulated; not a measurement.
{"formula": "LaRu4Sb12", "space_group": "Im-3", "property": "dilute substitutional solute", "of": {"solute": "Pd"}, "method": {"name": "r²SCAN supercell, relaxed in a fixed cell and corrected for its strain", "program": "dft", "known_error": "In pure non-magnetic metals, plain r²SCAN missed 22 measured heats of solution by 0.13 eV on average and up to 0.5, 32 changes of volume by 0.6 Å³ and up to 3.8, with transition metals' the worst, and 18 bindings with a vacancy by 0.07 eV and up to 0.2, and all three heats at saturation were 0.3 to 0.7 eV too high; no compound was checked."}, "notes": ["One atom of Pd took the place of one of Ru or La or Sb in a supercell of 51 atoms that repeats every 9.3 Å, and the atoms were relaxed in the fixed cell. Each of three unlike sites was calculated.", "The values leave out spin–orbit coupling."], "caution": "Some of these results are doubtful; see the notes after them.", "values": {"replaces": "Ru", "heat_of_solution_from_its_element_eV": -1.88, "chemical_potential_of_the_replaced_atom_for_that_heat_from_its_element_eV": -0.98, "heat_of_solution_at_saturation_eV": -0.69, "change_of_volume_Å3_per_solute_atom": 3.5}, "structure": {"cell": {"a": 9.337}, "sites": [["La", "2a", 0, 0, 0], ["Ru", "8c", 0.25, 0.25, 0.25], ["Sb", "24g", 0, 0.1582, 0.3413]], "relaxed_in": "r²SCAN", "starting_structure": "a calculated one from the Materials Project"}, "ground_state": {"method": "r²SCAN", "program": "dft", "energy_above_hull_meV_per_atom": 0, "magnetic_order": "none"}, "notes_on_the_results": {"notes": ["Its heat of solution on Ru is −1.88 eV, counted from fcc Pd (space group Fm-3m, ferromagnetic in r²SCAN, unlike the real metal; the moments lower that metal by about 10 meV per Pd atom), so dissolving it gives off heat. That is for the growth of the host that favours the solute most, with a chemical potential, counted from the element at 0 K, of −0.98 eV for Ru, in equilibrium with elemental Sb and solid La₂Sb₅ (structure by analogy). The heat would be 0.79 eV on La and 1.69 eV on Sb, in the growth that favours each. So those differences needn't be site preferences. The Pd prefers the site of Ru to that of La by 3.15 eV where the host is grown poorest in Ru, the site of Ru to that of La by 2.54 eV where it is poorest in La, and the site of Ru to that of La by 2.91 eV where it is poorest in Sb. At saturation the heat on Ru is −0.69 eV, with chemical potentials, counted from the elements at 0 K, of −0.78 eV for Pd and −0.57 eV for Ru, in equilibrium with solid RuPdSb₆ from Alexandria, solid LaSb from the Materials Project and solid LaPd₂Sb₂ from the Materials Project. That heat depends on how stable solid RuPdSb₆ really is, for which only a predicted structure was used. With little or no cost even then, it may dissolve far beyond the dilute limit, or form a compound that isn't listed.", "With the Pd on Ru, relaxing moves the nearest atoms: 6 Sb by 0.06 Å outwards. The Pd stays on the site, and as nearest neighbours has 6 Sb at 2.69 Å. By the cell's stress and the host's bulk modulus, each atom of Pd would swell the crystal by 3.5 Å³, or 15% of a mean atom's volume. The Pd has next to no moment.", "On La the Pd would change the volume by +8.0 Å³, ends 1.39 Å off the site, and has 6 Sb at 2.62 to 2.96 Å and 2 Ru at 3.00 Å. On Sb it would change the volume by −6.1 Å³, and has 2 Sb at 2.67 to 2.71 Å and 2 Ru at 2.72 Å.", "No site between the atoms was calculated. Each cell was relaxed again after the Pd had been pushed 0.3 Å off its place, so that no symmetry could hold it. That lowered the cell's energy by 0.77 eV for the lone Pd on La, and the results above are for that form. A lower form may still have been missed. Zero-point motion and the entropy of vibrations are left out.", "The remaining notes are on the crystal's structure and ground state.", "The ground state's Fermi level lies about 0.7 eV below a gap of about 0.4 eV, with 1 hole between them for every 17 atoms."]}, "run_times": {"this_property": ["Choice of a supercell: 2 s on 16 vCPUs (Intel Xeon).", "r²SCAN single point, 11 runs: from 22 s (17 atoms, 432 k-points) to 4.2 min (51 atoms, 144 k-points) on 16 vCPUs (AMD EPYC), summing to 17 min.", "r²SCAN relaxation in a fixed cell, 10 runs (51 atoms, 15 k-points): from 14 s (5 steps) to 2.2 min (13 steps) on 16 vCPUs (AMD EPYC), summing to 9.8 min.", "Together these used 7.1 vCPU-hours.", "Its runs, timed or not, include those on the perfect crystal, but not any shared ones behind its elements' energies and its competing phases."]}}